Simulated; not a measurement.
{"material": "amorphous C₆₅B₂₆N₉ at 2.812 g/cm³", "nominal_atomic_percent": {"B": 26.0, "C": 65.0, "N": 9.0}, "how_its_cells_were_made": "Learned potentials (NEPs) cooled 6 melts of about 101 atoms (starting temperature 4500 to 4600 K) at 9.9 to 10 K/ps, at the stated density. Of several coolings of each, the amorphous one of lowest energy was annealed by the learned potential PET-MAD. The amorphous ones were 3 from NEP89. VASP, in r²SCAN+rVV10 without spin, then relaxed each glass's atoms at 0 K. Springs hindered gas molecules from forming while it was hot. The density is an input. So fast a quench leaves far more dangling bonds than a real film has, and the composition may really crystallise or unmix.", "cell": "Number 1 of 3. One cell's values scatter about the glass's.", "atoms_in_the_cell": {"B": 25, "C": 63, "N": 9}, "structure": {"method": "A learned potential's quench, last relaxed in r²SCAN+rVV10 by our DFT code.", "cubic_cell_side_angstrom": 8.797, "positions_angstrom": {"B": [[4.98, 3.24, 0.49], [2.28, 1.29, 4.44], [8.3, 6.46, 6.9], [3.07, 4.63, 6.9], [1.2, 8.1, 2.7], [6.39, 5.34, 3.78], [3.32, 7.57, 1.9], [7.91, 3.88, 5.36], [6.59, 1.39, 1.16], [1.25, 2.14, 5.46], [4.04, 3.13, 2.47], [8.56, 8.56, 3.73], [2.53, 6.18, 3.91], [6.41, 3.58, 2.24], [0.34, 3.4, 1.89], [7.56, 5.78, 2.07], [3.31, 6.66, 7.96], [4.32, 2.71, 6.89], [3.78, 3.66, 4.62], [5.67, 7.81, 1.48], [1.25, 0.46, 5.92], [5.37, 4.7, 5.52], [1.74, 2.65, 6.95], [1.37, 3.97, 4.96], [3.15, 0.69, 7.45]], "C": [[3.42, 5.16, 8.33], [4.85, 5.44, 1.58], [8.13, 1.22, 3.06], [5.89, 5.24, 7.94], [6.84, 4.36, 7.45], [1.2, 5.22, 3.93], [0.12, 6.01, 4.41], [0.37, 8.3, 5.09], [0.48, 4.33, 7.59], [4.7, 1.27, 4.24], [0.4, 6.87, 5.59], [0.96, 2.6, 0.62], [6.28, 2.95, 3.69], [5.37, 0.49, 1.23], [1.92, 7.23, 7.53], [0.11, 2.93, 4.7], [1.82, 6.92, 6.09], [3.82, 4.71, 2.43], [6.9, 1.59, 3.73], [0.19, 7.79, 0.24], [5.08, 7.33, 4.59], [0.67, 6.65, 8.26], [2.46, 2.88, 4.61], [0.7, 1.15, 0.87], [4.61, 7.38, 7.65], [0.5, 2.89, 7.98], [3.62, 0.51, 4.59], [4.75, 2.66, 3.8], [3.87, 7.96, 4.93], [7.32, 7.59, 3.49], [1.19, 4.89, 2.48], [1.7, 0.66, 1.93], [7.0, 8.78, 7.29], [0.31, 2.41, 3.21], [4.06, 1.02, 1.21], [5.86, 6.68, 7.6], [7.74, 6.17, 3.69], [1.61, 1.6, 3.13], [2.45, 4.72, 1.85], [8.07, 0.82, 1.5], [1.77, 8.78, 7.44], [8.13, 0.79, 7.62], [5.68, 2.1, 7.2], [0.84, 5.2, 0.03], [7.03, 7.34, 7.23], [3.82, 5.18, 3.89], [4.81, 4.78, 0.09], [6.13, 8.09, 4.15], [8.08, 4.81, 6.77], [0.09, 4.96, 1.46], [2.3, 4.64, 0.39], [5.75, 0.67, 7.23], [4.53, 8.74, 7.36], [2.35, 3.13, 0.73], [6.83, 2.87, 7.4], [3.71, 2.48, 1.07], [5.97, 0.68, 4.14], [8.04, 2.18, 7.63], [0.59, 0.28, 8.38], [8.13, 8.12, 1.25], [7.13, 7.32, 1.87], [5.11, 5.88, 4.51], [2.77, 7.08, 5.16]], "N": [[6.28, 2.82, 1.09], [6.56, 4.02, 4.71], [3.04, 0.18, 1.48], [2.27, 7.15, 2.72], [4.21, 3.99, 6.13], [3.1, 2.11, 7.26], [1.7, 4.31, 6.54], [6.16, 5.03, 2.25], [4.58, 6.88, 1.6]]}}, "density": {"method": "It's an input.", "g_per_cm3": 2.81}, "pressure": {"method": "The static pressure at that density, in r²SCAN+rVV10 by our DFT code.", "known_error": "It was within 1.5 GPa of VASP's in 19 films. It depends on the quench, and isn't a prediction of a deposited film's stress.", "gpa": 6.4}, "thermal_conductivity": {"method": "Calculated by the harmonic theory of Allen and Feldman, in r²SCAN+rVV10 without spin, by our plane-wave PAW DFT code. That relaxed the cell's atoms again at its volume, to 0.003 eV/Å, and found its force constants by perturbation theory, at 500 eV and the k-point (¼, ¼, ¼). They were interpolated to 4×4×4 wavevectors, with the long-ranged forces of the Born charges. A mode's diffusivity sums its couplings to the others by the heat flux, and we gave that sum's delta function a Gaussian's standard deviation of 2.8 meV, which is four spacings of the lower half of the modes. The modes have Bose–Einstein statistics, and the structure is frozen at every temperature. Anharmonicity, the long free paths of sound waves, any electrons' heat and a film's interfaces are left out.", "known_error": "It failed its check, and can read far too low. For 17 films of silicon nitride, silicon and carbon at room temperature, it gave a median 0.7 of the measured value, and 0.4 to 1.0 for eight in ten. It told them apart no better than one constant does. Hydrogenated silicon came out at a third of the measured value, and a bulk diamond-like carbon at under a tenth. Three carbon films read 0.8 to 1.5 at room temperature, and 0.4 to 0.9 at 100 K.", "cautions": ["Some of these results are doubtful; see the notes after them."], "at_300_k_w_per_m_k": 2.25, "along_x_y_and_z_at_300_k_w_per_m_k": [2.59, 2.77, 1.38], "by_temperature_w_per_m_k": {"100 K": 0.476, "150 K": 0.935, "200 K": 1.42, "250 K": 1.87, "300 K": 2.25, "400 K": 2.82, "500 K": 3.19, "600 K": 3.44}, "notes_on_the_results": {"cautions": ["In this cell, halving or doubling the Gaussian changes the value at 300 K by 10%.", "In this cell, halving or doubling the Gaussian changes the value at 100 K by 33%."]}}, "dielectric_response": {"method": "Perturbation theory in r²SCAN+rVV10 by our DFT code, on a shifted 2×2×2 mesh, with the ions' part from the harmonic modes at Γ. One soft mode can dominate that part in a cell.", "known_error": "These weren't checked against measurements, and defect levels in a quenched cell's gap can inflate them. In 16 cells the electronic constant was a median 7% above that of a method in VASP, and the static one 11%.", "electronic_dielectric_constant": 11.5, "static_dielectric_constant": 15.5, "mean_born_charges_e": {"B": 1.58, "C": -0.31, "N": -2.2}}, "notes_on_the_results": {"remarks": ["3 of the 6 melts ended with crystallites or stacked layers, and are left out."]}, "run_times": ["r²SCAN+rVV10 relaxation, perturbation theory with a field and Allen–Feldman sums in our DFT code (97 atoms): 339 s on 16 vCPUs (AMD EPYC)."]}